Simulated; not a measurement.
{"formula": "C8H20N2O2Sn", "space_group": "Aea2", "property": "spin–orbit splittings at the band edges", "method": {"name": "r²SCAN with spin–orbit coupling", "program": "dft", "known_error": "In our tests on 11 semiconductors with no atom heavier than tellurium, r²SCAN's split-off energies were typically 5% under the measured ones (in Carrier and Wei, arXiv:cond-mat/0403409), while its gaps are usually too narrow, and its spin splittings have had only one test against measurement (Sakano et al., arXiv:1205.3005)."}, "notes": ["The bands, and so the gap, were made self-consistent with spin–orbit coupling, with no atom moved.", "Coordinates of k are in the reciprocal axes of the conventional cell.", "The remaining notes are on the crystal's structure and ground state.", "In a crystal of molecules, the gap in r²SCAN+rVV10 was typically 35 to 45% narrower than by G₀W₀ in our tests."], "structure": {"cell": {"a": 11.47, "b": 10.006, "c": 9.951}, "sites": [["N", "8b", 0.0893, 0.2112, 0], ["H", "8b", 0.0298, 0.1476, 0.4261], ["H", "8b", 0.0619, 0.212, 0.5881], ["H", "8b", 0.0527, 0.4073, 0.0672], ["H", "8b", 0.0751, 0.1665, 0.2025], ["H", "8b", 0.1327, 0.2807, 0.8073], ["H", "8b", 0.208, 0.2488, 0.1581], ["H", "8b", 0.2345, 0.0057, 0.2142], ["H", "8b", 0.2341, 0.3281, 0.936], ["H", "8b", 0.2305, 0.1618, 0.8749], ["H", "8b", 0.2209, 0.0429, 0.5494], ["Sn", "4a", 0, 0, 0.9262], ["C", "8b", 0.0079, 0.3216, 0.022], ["C", "8b", 0.1446, 0.1722, 0.1276], ["C", "8b", 0.1768, 0.2484, 0.899], ["C", "8b", 0.2013, 0.0352, 0.1145], ["O", "8b", 0.123, 0.4396, 0.5672]], "relaxed_in": "r²SCAN+rVV10", "starting_structure": "a measured one from the Crystallography Open Database"}, "values": {"r²SCAN_gap_without_the_coupling_eV": 3.93, "r²SCAN_gap_with_the_coupling_eV": 3.92, "valence_top_at": "Γ", "conduction_bottom_at": "zone-boundary point k = (0, 1, 0)", "valence_spin_splitting_meV": 0, "valence_spin_splitting_coefficient_α_eV_Å": 0.05, "conduction_spin_splitting_meV": 0, "conduction_spin_splitting_coefficient_α_eV_Å": 0.05}, "ground_state": {"method": "r²SCAN+rVV10", "program": "dft", "energy_above_hull_meV_per_atom": 153, "magnetic_order": "none"}, "notes_on_the_results": {"notes": ["Without the coupling, neither edge is a threefold level that lies clear of the other bands, so no split-off energy is given.", "Spins at the valence edge: the band's two branches lie within 1 meV of each other. Near Γ they part by 2αk, with a linear coefficient α of 0.05 eV Å along [1 0 0] and next to nothing across it. The spins keep mostly to one axis, along [0 1 0]. Their component along it makes up 92% of their squared length, with each direction of k weighted by its splitting squared. Rashba's pattern makes up 76% of the spins' squared length, with the same weights.", "Spins at the conduction edge: the band's two branches lie within 1 meV of each other. Near the zone-boundary point k = (0, 1, 0) they part by 2αk, with a linear coefficient α of 0.05 eV Å along [1 0 0] and next to nothing across it. The spins keep mostly to one axis, along [0 1 0]. Their component along it makes up 94% of their squared length, with each direction of k weighted by its splitting squared. Rashba's pattern makes up 74% of the spins' squared length, with the same weights."]}, "run_times": {"this_property": ["r²SCAN single point (66 atoms, 16 k-points): 19 s on 4 vCPUs (Intel Xeon).", "r²SCAN single point (66 atoms, 72 k-points): 19 s on 16 vCPUs (Intel Xeon).", "r²SCAN single point with band energies, 2 runs (66 atoms, 16 k-points): 15 s (bands at 8 k-points) and 38 s (bands at 42 k-points) on 16 vCPUs (Intel Xeon).", "r²SCAN+SOC single point with band energies (66 atoms, 16 k-points, with a search for the band edges over many further k-points): 2.6 min on 16 vCPUs (Intel Xeon).", "Together these used 62 vCPU-minutes."]}}